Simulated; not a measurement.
{"formula": "Lu8Te", "space_group": "P-62m", "property": "plasma frequency and Fermi velocity", "method": {"name": "r²SCAN", "program": "The DFT code and BoltzTraP2 26.3.1", "known_error": "In our tests on 28 metals, its plasma frequencies missed the measured ones by 13% in the median and were mostly too high, most of all in the magnets Fe and FeSn, at 1.7 and 2.6 times the measured."}, "notes": ["BoltzTraP2 interpolated the bands from 208 irreducible k-points. The sums over the Fermi surface are at 300 K, without spin–orbit coupling. The plasma frequency is Drude's, unscreened. All electrons are taken to have one mean free path λ, which isn't calculated. Correlations that make electrons heavier are left out."], "values": {"plasma_frequency_eV": 2.71, "rms_fermi_velocity_1e5_m_per_s": 3.03, "resistivity_times_mean_free_path_1e-16_ohm_m2": 22.3, "lowest_plasma_frequency_eV": 1.72, "highest_plasma_frequency_eV": 4.0, "resistivity_times_mean_free_path_along_best_axis_1e-16_ohm_m2": 10.8, "resistivity_times_mean_free_path_along_worst_axis_1e-16_ohm_m2": 47.3}, "structure": {"cell": {"a": 8.947, "c": 3.688}, "sites": [["Lu", "2c", "1/3", "2/3", 0], ["Lu", "3f", 0.2772, 0, 0], ["Lu", "3g", 0.612, 0, 0.5], ["Te", "1b", 0, 0, 0.5]], "relaxed_in": "r²SCAN", "starting_structure": "a measured one from the Crystallography Open Database"}, "ground_state": {"method": "r²SCAN", "program": "dft", "energy_above_hull_meV_per_atom": 0, "magnetic_order": "none"}, "notes_on_the_results": {"notes": ["The plasma frequency is 1.72 eV in the ab plane and 4.00 along c, with a root mean square of 2.71. On their own k-mesh, these sums have 0.87 states per eV and atom at the Fermi level.", "The resistivity times λ is 47.3 × 10⁻¹⁶ Ω m² in the ab plane and 10.8 along c, with a harmonic mean of 22.3."]}, "run_times": {"this_property": ["r²SCAN single point with band energies (9 atoms, 275 k-points, bands at 42 k-points): 40 s on 4 vCPUs (AMD EPYC).", "r²SCAN single point with band energies, 4 runs (9 atoms, 275 k-points): from 16 s (bands at 100 k-points) to 53 s (bands at 320 k-points) on 16 vCPUs (AMD EPYC), summing to 2.5 min.", "BoltzTraP2, band interpolation and Boltzmann transport, 3 runs (9 atoms, 8 bands): from 3 s (42 irreducible k-points) to 4 s (208 irreducible k-points) on 4 vCPUs (Intel Xeon), summing to 10 s.", "Together these used 44 vCPU-minutes."]}}